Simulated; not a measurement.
{"formula": "Pt3Zn", "space_group": "I4/mmm", "property": "orbital make-up of the electronic states", "method": {"name": "r²SCAN, with Löwdin's projections of the states", "program": "our DFT code", "known_error": "In our tests on 61 crystals, our DFT code and VASP agreed within 0.05 eV on a centre and 1 point on a share nine times in ten, but another choice of orbitals often changes a share by 10 to 60% of itself, and typically moves a centre by 0.1 eV, or by 0.3 for an early metal's d and 0.7 for a metal's p."}, "notes": ["Our DFT code projects the states on free atoms' orbitals, made orthogonal by Löwdin's method, and our own script averages over energy, so counts and shares are approximate.", "A shell's centre is the mean energy of the middle 80% of its filled states, over all its element's atoms, and its marks are the means around their 10% and 90% points. Its count includes its share of the bonds, so a formally empty shell has one too.", "In our tests against measurement (in arXiv:1505.05245 and arXiv:2007.11150), r²SCAN put the d states of Zn and Cd 1.6 to 3.2 eV too high.", "Energies are from the Fermi level, and states are counted down to −12 eV, or −17 for Zn 3d. A shell may have gaps between its marks, so its centre is a mean and needn't be a level. Weight in a distant band can pull a mark far out, and the centre too.", "Densities of states are of both spins, and are converged to about 5%, except beside narrow peaks and in dips. Those at the Fermi level are averaged over about 0.1 eV, so beside a steep edge they take in its tail.", "The rest of the states lies in shells that aren't named, such as most elements' outer s, or in no orbital, as between the atoms. Most metals' empty p shells aren't projected on, so their neighbours' counts and shares take in part of that weight.", "These states are calculated without spin–orbit coupling, which would split Pt 5d."], "structure": {"cell": {"a": 3.935, "c": 15.284}, "sites": [["Pt", "4c", 0, 0.5, 0], ["Pt", "4d", 0, 0.5, 0.25], ["Pt", "4e", 0, 0, 0.1243], ["Zn", "4e", 0, 0, 0.376]], "relaxed_in": "r²SCAN", "starting_structure": "a calculated one from the Alexandria database"}, "values": {"filled_shells": {"Pt 5d": {"electrons_per_atom": 9.1, "centre_eV": -3.39, "lower_mark_eV": -6.1, "upper_mark_eV": -1.0}, "Zn 3d": {"electrons_per_atom": 10.0, "centre_eV": -7.21, "lower_mark_eV": -7.6, "upper_mark_eV": -5.9}}, "states_at_the_fermi_level_per_eV_per_atom": 0.69, "mean_states_per_eV_per_atom_in_ranges_from_the_fermi_level": {"−1.5 to 0 eV": 0.91, "−0.3 to 0 eV": 0.66, "0 to 0.3 eV": 0.74, "0 to 1.5 eV": 0.4}, "shares_at_the_fermi_level_percent": {"Pt 5d": 89, "the rest": 11}, "states_at_the_fermi_level_per_eV_per_atom_of_its_element": {"Pt 5d": 0.82, "Zn 3d": 0.009}}, "ground_state": {"method": "r²SCAN", "program": "our DFT code", "energy_above_hull_meV_per_atom": 0, "magnetic_order": "none"}, "notes_on_the_results": {"notes": ["Within 1.5 eV of the Fermi level the density of states, per eV and atom and averaged over about 0.1 eV, is highest (1.44) at the lower end of that range. Within 1.5 eV of the Fermi level it is lowest (0.25) at +0.50 eV."]}, "run_times": {"this_property": ["Our DFT code, r²SCAN single point with density of states (8 atoms, 9×9×9 k-mesh, 17×17×17 k-mesh for the density of states): 22 s on 16 vCPUs (AMD EPYC)."]}}